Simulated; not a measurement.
{"formula": "CaIrF6", "space_group": "R-3", "property": "Bader charges", "method": {"name": "r²SCAN, with Bader's analysis of the density", "program": "our DFT code", "known_error": "In our tests on over 100 crystals, our DFT code's and VASP's mean charges of an element differed by 0.01 e in the median, and by about 0.3 e at most, in perchlorates, where our DFT code's match a calculation with all the electrons."}, "notes": ["A Bader charge is not an oxidation state: in a salt it's usually smaller, and in an alloy it also counts how the atoms share the space.", "Our own script averages the atoms' charges, and gives any maximum of the density on a bond between two like atoms of a non-metal or metalloid to those atoms.", "The values leave out spin–orbit coupling.", "The remaining notes are on the crystal's structure and ground state.", "With spin–orbit coupling a gap in r²SCAN is usually too narrow, so it needn't be nearer the real one than the gap without.", "The magnetic orders were compared without spin–orbit coupling, which is strong on Ir, and can change which is lowest.", "r²SCAN can choose the wrong magnetic order, or give one to a crystal that really has none."], "caution": "The crystal's structure or ground state is in some doubt; see the notes after the results.", "values": {"mean_charges_e": {"Ca": 1.72, "Ir": 2.21, "F": -0.65}, "mean_basin_volumes_Å3": {"Ca": 12.1, "Ir": 12.1, "F": 15.8}}, "structure": {"cell": {"a": 5.291, "c": 14.807}, "sites": [["Ca", "3a", 0, 0, 0], ["Ir", "3b", 0, 0, 0.5], ["F", "18f", -0.042, 0.3238, 0.9107]], "relaxed_in": "r²SCAN", "starting_structure": "a calculated one from the Open Quantum Materials Database"}, "ground_state": {"method": "r²SCAN", "program": "our DFT code", "energy_above_hull_meV_per_atom": 0, "magnetic_order": "ferromagnetic", "kind_of_order_is_decided_in_this_method": false}, "notes_on_the_results": {"notes": ["The remaining notes are on the crystal's structure and ground state.", "The magnetic order is undecided, since the lowest states are too close to rank with confidence.", "The gap depends on the order: in r²SCAN and on the same k-points, another state, with opposed spins and no net moment, has a gap that is 0.09 eV wider.", "Without a U, the gap in r²SCAN of a compound with moments on an open d shell can be several times too narrow.", "Spin–orbit coupling takes the ground state's largest spin moment from 0.52 to 0.33 μB."]}, "run_times": {"this_property": ["Our DFT code, r²SCAN single point with Bader charges (8 atoms, 400 k-points, spin-polarised): 31 s on 4 vCPUs (AMD EPYC)."]}}